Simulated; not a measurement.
{"formula": "BaAu4Ga", "space_group": "C2/m", "property": "plasma frequency and Fermi velocity", "method": {"name": "r²SCAN", "program": "The DFT code and BoltzTraP2 26.3.1", "known_error": "In our tests on 28 metals, its plasma frequencies missed the measured ones by 13% in the median and were mostly too high, most of all in the magnets Fe and FeSn, at 1.7 and 2.6 times the measured."}, "notes": ["BoltzTraP2 interpolated the bands from 4800 irreducible k-points. The sums over the Fermi surface are at 300 K, without spin–orbit coupling. The plasma frequency is Drude's, unscreened. All electrons are taken to have one mean free path λ, which isn't calculated. Correlations that make electrons heavier are left out."], "values": {"plasma_frequency_eV": 3.86, "rms_fermi_velocity_1e5_m_per_s": 6.12, "resistivity_times_mean_free_path_1e-16_ohm_m2": 22.0, "lowest_plasma_frequency_eV": 3.62, "highest_plasma_frequency_eV": 4.22, "resistivity_times_mean_free_path_along_best_axis_1e-16_ohm_m2": 18.9, "resistivity_times_mean_free_path_along_worst_axis_1e-16_ohm_m2": 24.5}, "structure": {"cell": {"a": 10.578, "b": 7.329, "c": 7.382, "beta": 109.63}, "sites": [["Ba", "4i", 0.1732, 0, 0.7835], ["Au", "4g", 0, 0.2935, 0], ["Au", "4i", 0.1678, 0, 0.227], ["Au", "8j", 0.1126, 0.2959, 0.4264], ["Ga", "4i", 0.41, 0, 0.2486]], "relaxed_in": "r²SCAN", "starting_structure": "a calculated one from the Alexandria database"}, "ground_state": {"method": "r²SCAN", "program": "dft", "energy_above_hull_meV_per_atom": 60, "magnetic_order": "none"}, "notes_on_the_results": {"notes": ["The plasma frequency is 4.22 eV at 7° from [10−1], 3.71 at 21° from the normal to the ab plane and 3.62 along b, with a root mean square of 3.86. On their own k-mesh, these sums have 0.34 states per eV and atom at the Fermi level.", "The resistivity times λ is 18.9 × 10⁻¹⁶ Ω m² along [10−1], 23.4 at 20° from [101] and 24.5 along b, with a harmonic mean of 22.0."]}, "run_times": {"this_property": ["r²SCAN single point with band energies, 14 runs (12 atoms, 180 k-points): from 18 s (bands at 88 k-points) to 86 s (bands at 790 k-points) on 16 vCPUs, summing to 9.0 min.", "BoltzTraP2, band interpolation and Boltzmann transport, 4 runs (12 atoms, 5 bands): from 5 s (88 irreducible k-points) to 16 s (1,581 irreducible k-points) on 4 vCPUs (AMD EPYC), summing to 37 s.", "BoltzTraP2, band interpolation and Boltzmann transport (12 atoms, 5 bands, 4,800 irreducible k-points): 81 s on 32 vCPUs (AMD EPYC).", "Together these used 3.2 vCPU-hours."]}}